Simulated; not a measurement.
{"formula": "Zr3S", "space_group": "Cmcm", "property": "surface energy and work function", "of": {"face": "(0 0 1)", "terminations": ["ZrS, with Zr at 1.73 Å beneath it as cut", "Zr, with Zr at 0.78 Å beneath it as cut"]}, "method": {"name": "r²SCAN on a slab", "program": "dft", "known_error": "In our r²SCAN tests, work functions were 0.2 eV too low on average and up to 0.7 (37 faces of 16 crystals), and five elements' mean surface energies within 21% of measurement; compounds' are untested."}, "notes": ["The surface stress is rough: in our test on one face of a metal, it went from 0.8 to 1.9 N/m with the mesh and the thickness.", "The cut breaks 32.5 Zr–Zr (3.21 to 3.53 Å) and 16.2 Zr–S (2.67 to 2.84 Å) bonds per nm², for the two new faces together.", "The slab's two sides differ, so its energy and stress are their means, and any pair of numbers is in the order of the terminations.", "The slab is bare and stoichiometric. A learned potential (PET-OMat) chose its cut and starting positions, from which r²SCAN relaxed it, with its middle held. A reconstruction may have been missed, and no other thickness was tried."], "caution": "The crystal's structure or ground state is in some doubt; see the notes after the results.", "structure": {"cell": {"a": 3.634, "b": 10.164, "c": 8.474}, "sites": [["Zr", "4c", 0, 0.057, 0.25], ["Zr", "8f", 0, 0.3603, 0.046], ["S", "4c", 0, 0.7702, 0.25]], "relaxed_in": "r²SCAN", "starting_structure": "a calculated one from the Alexandria database", "slab": {"atoms": 16, "thickness_A": 16.9, "surface_cell": {"a": 3.63, "b": 5.4, "gamma": 70.3}}}, "values": {"mean_surface_energy_J_per_m2": 1.73, "work_function_eV": [3.14, 3.65], "mean_tensile_surface_stress_averaged_over_directions_N_per_m": 1.9, "outer_atoms_move_out_from_slab_middle_A": [{"Zr": -0.19, "S": -0.03}, {"Zr": -0.1}]}, "ground_state": {"method": "r²SCAN", "program": "dft", "energy_above_hull_meV_per_atom": 28, "magnetic_order": "none"}, "notes_on_the_results": {"notes": ["Another cut of this face gives 1.83 J/m².", "The remaining notes are on the crystal's structure and ground state.", "Learned potentials relaxed some other structures of this formula and put them higher, and DFT didn't calculate them, so one may still be lower."]}, "run_times": {"this_property": ["The learned potential PET-OMat, first guess at the structure, which DFT may not use (8 atoms): 9 s on 4 vCPUs (Intel Xeon).", "The learned potential PET-OMat, screening and relaxations of candidate slabs, 3 runs (at most 112 atoms): from 28 s (1 face) to 2.3 min (14 faces) on 16 vCPUs, summing to 3.3 min.", "r²SCAN relaxation in a fixed cell, 4 runs (cell with vacuum): from 29 s (24 atoms, 50 k-points, 6 steps) to 80 s (32 atoms, 40 k-points, 7 steps) on 16 vCPUs, summing to 3.3 min.", "r²SCAN single point, 2 runs: 65 s (8 atoms, 1,365 k-points) and 84 s (24 atoms, 105 k-points, cell with vacuum) on 4 vCPUs (Intel Xeon 6975P-C).", "r²SCAN single point, 6 runs: from 15 s (8 atoms, 1,512 k-points) to 75 s (32 atoms, 90 k-points, cell with vacuum) on 16 vCPUs (Intel Xeon), summing to 4.0 min.", "Together these used 3.0 vCPU-hours.", "These runs were for 4 cuts of its faces together."]}}